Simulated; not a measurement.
{"formula": "V4O5F7", "space_group": "P1", "property": "orbital make-up of the electronic states", "method": {"name": "r²SCAN+U (U = 1 eV on V), with Löwdin's projections of the states", "program": "our DFT code", "known_error": "In our tests on eleven compounds of Cr to Ni, VASP's U, which acts on other orbitals than our DFT code's, gave the d states 1 to 9 points more of the valence edge, in one made the lowest empty state another band's, and moved the d states' centre up by up to 0.4 eV and the anion's p down by up to 0.6 in the five where those were compared, while another choice of orbitals often changes a share by 10 to 60% of itself."}, "notes": ["Our DFT code projects the states on free atoms' orbitals, made orthogonal by Löwdin's method, and our own script averages over energy, so counts and shares are approximate.", "A shell's centre is the mean energy of the middle 80% of its filled states, over all its element's atoms, and its marks are the means around their 10% and 90% points. Its count includes its share of the bonds, so a formally empty shell has one too.", "What a shell has below the lowest energy that is counted, as in the 2s bands of N, O and F, is left out, so its count can be short.", "Energies are from the valence-band top, and states are counted down to −12 eV. A shell may have gaps between its marks, so its centre is a mean and needn't be a level. Weight in a distant band can pull a mark far out, and the centre too.", "The U lowers the filled states of the shell that it acts on and raises the empty ones, so these figures depend on its size.", "The shares of the highest filled and the lowest empty state are means over any states that are degenerate with them. Those within 0.3 eV can differ, since a flatter band nearby can outweigh that state.", "The rest of the states lies in shells that aren't named, such as most elements' outer s, or in no orbital, as between the atoms. Most metals' empty p shells aren't projected on, so their neighbours' counts and shares take in part of that weight.", "The remaining notes are on the crystal's structure and ground state.", "In our tests on five chlorides and bromides, the gap in r²SCAN with a U was up to 1.5 eV too narrow. We have tested no fluoride, whose gap may be several eV too narrow.", "r²SCAN+U can choose the wrong magnetic order, or give one to a crystal that really has none.", "A U can give moments to a compound with one d electron that really has none, as it does the metal SrVO₃, and VO₂, whose ions really pair."], "caution": "The crystal's structure or ground state is in some doubt; see the notes after the results.", "values": {"filled_shells": {"V 3d": {"electrons_per_atom": 2.9, "centre_eV": -3.78, "lower_mark_eV": -6.3, "upper_mark_eV": -0.2}, "O 2p": {"electrons_per_atom": 4.6, "centre_eV": -3.42, "lower_mark_eV": -5.5, "upper_mark_eV": -2.1}, "F 2p": {"electrons_per_atom": 5.6, "centre_eV": -4.88, "lower_mark_eV": -6.5, "upper_mark_eV": -3.0}}, "shares_within_0.3_eV_of_the_valence_band_top_percent": {"V 3d": 78, "F 2p": 15, "O 2p": 6, "the rest": 1}, "shares_within_0.3_eV_of_the_conduction_band_bottom_percent": {"V 3d": 76, "O 2p": 17, "F 2p": 4, "the rest": 2}, "shares_of_the_highest_filled_state_percent": {"V 3d": 75, "F 2p": 12, "O 2p": 12, "the rest": 1}, "shares_of_the_lowest_empty_state_percent": {"V 3d": 79, "O 2p": 15, "F 2p": 3, "the rest": 3}}, "structure": {"cell": {"a": 5.125, "b": 5.328, "c": 7.307, "alpha": 87.17, "beta": 89.88, "gamma": 89.87}, "sites": [["V", "1a", 0, 0, 0], ["V", "1a", -0.0008, 0.0667, 0.5123], ["V", "1a", 0.49, 0.492, 0.0159], ["V", "1a", 0.5014, 0.5771, 0.5255], ["O", "1a", 0.2426, 0.818, 0.9597], ["O", "1a", 0.2401, 0.2462, 0.5539], ["O", "1a", 0.5522, 0.543, 0.748], ["O", "1a", 0.6691, 0.2449, 0.0458], ["O", "1a", 0.6722, 0.8219, 0.4626], ["F", "1a", 0.0607, 0.0382, 0.2559], ["F", "1a", 0.1653, 0.3234, 0.9561], ["F", "1a", 0.1728, 0.7406, 0.5505], ["F", "1a", 0.3682, 0.5307, 0.2641], ["F", "1a", 0.7419, 0.329, 0.4532], ["F", "1a", 0.7473, 0.7435, 0.0671], ["F", "1a", 0.8544, 0.0291, 0.7557]], "relaxed_in": "r²SCAN+U (U = 1 eV on V)", "starting_structure": "a calculated one from the Materials Project"}, "ground_state": {"method": "r²SCAN+U", "program": "our DFT code", "energy_above_hull_meV_per_atom": 30, "magnetic_order": "antiferromagnetic", "kind_of_order_is_decided_in_this_method": false}, "notes_on_the_results": {"notes": ["The remaining notes are on the crystal's structure and ground state.", "Another structure of this formula, one from the Materials Project in space group P1 too but with its atoms arranged differently, lies 24 meV per atom below the crystal.", "The magnetic order is undecided, since the lowest states are too close to rank with confidence.", "The gap depends on the order: in r²SCAN+U and on the same k-points, another state, with a net moment of 1.0 μB per formula unit, has a gap that is 0.08 eV narrower.", "The electrons with a U may settle in several states, and this is the lowest that a search found in this cell."]}, "run_times": {"this_property": ["Our DFT code, r²SCAN+U single point with density of states (32 atoms, 4×4×4 k-mesh, 648-point k-mesh for the density of states, spin-polarised): 14 min on 16 vCPUs (Intel Xeon)."]}}